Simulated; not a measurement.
{"material": "Nb(110) on LaGaO₃(010) (orthorhombic perovskite structure)", "family": "metal films on ceramics with which they would react", "design": {"metal": "Nb(110)", "substrate": "LaGaO3(010)"}, "interface": "Nb(110) on LaGaO₃(010) (orthorhombic perovskite structure)", "metal_structure": "bcc", "model": "A clean film on a clean face, at 0 K. It is strained to a common cell with at least six of its atoms to a layer, and never to a smaller one or a multiple of that, even where the two lattices match, so it usually meets the face at many different sites. The work of adhesion is the work to part them, or twice the metal's surface energy if that is less. The contact angle follows from it by the Young–Dupré equation.", "method": "r²SCAN+rVV10 with PAW, in the DFT code. The learned potential PET-MAD searched for the face's reconstruction and the film's placing, and DFT relaxed the lowest that it found, with the ceramic's lower half held and the film's outer layers rigid. There is no dipole correction. The film was laid on two reconstructions. The first is from a search of the face's smallest cell, and the second is the lowest that fits this cell from further searches, of larger cells too. The work is counted from the more stable interface, which is the second, to the lower of the two bare slabs and of the two free films. The structures, the distances and the work before the sides relax are that interface's. The ceramic's surface energy is that of the lowest reconstruction that PET-MAD found in short searches of the face's smallest cell and of larger ones, by r²SCAN+rVV10, with its own PAW datasets and a smooth cutoff centred on 540 eV. It was relaxed on the slab's top, and the underside's share was taken off, so that the value is for a slab with it on both faces. A longer search might lower it. Each material's crystal, the ceramic's surface energy and the metal's were calculated once beforehand, and aren't among this design's timed runs. The crystals are from the DFT code, and a surface energy whose method isn't given above is from the DFT code.", "check_against_measurements": {"summary": "This method failed its check. On 45 pairs that would react, changes in the work of adhesion were 1.3 J/m² from those of liquid drops, mostly read at second hand, where 0.45 was allowed and predicting none gives 0.94. Under half of the large changes had the right sign. The drops' works were divided by 0.78, for temperature. A real drop lies on the products of its reaction, while this film lies on the unreacted crystal. The angle was not scored, and the height and any barrier are unchecked.", "properties": {}}, "warnings": ["This face is polar, so half of its outermost plane was moved to the slab's other side. A real one may be compensated otherwise."], "caution": "Some of these results are doubtful; see the notes after them.", "work_of_adhesion_J_per_m2": 2.74, "work_to_part_J_per_m2": 2.74, "work_to_part_before_sides_relax_J_per_m2": 7.16, "work_to_part_by_PET_MAD_J_per_m2": 2.33, "given_back_as_sides_relax_J_per_m2": {"film": 0.21, "ceramic": 4.22}, "contact_angle_degrees": 84, "metal_surface_energy_J_per_m2": 2.48, "ceramic_surface_energy_mean_of_both_faces_J_per_m2": 1.6, "first_layer_above_highest_ceramic_atom_angstrom": 1.04, "first_layer_to_nearest_ceramic_atom": {"Nb–Ga": {"least_angstrom": 2.63, "mean_angstrom": 3.23, "film_atoms": 8, "film_atoms_near_the_least": 5, "near_means_within_angstrom": 0.35}, "Nb–O": {"least_angstrom": 1.98, "mean_angstrom": 2.33, "film_atoms": 8, "film_atoms_near_the_least": 6, "near_means_within_angstrom": 0.35}, "Nb–La": {"least_angstrom": 3.75, "mean_angstrom": 4.03, "film_atoms": 8, "film_atoms_near_the_least": 3, "near_means_within_angstrom": 0.35}}, "in_the_top_angstrom_of_a_cell_of_the_bare_face": "4 O and 2 Ga, over the 2 cells that the film spans, for the reconstruction under the film", "area_angstrom2": 60.4, "film_principal_strains": [0.043, -0.0578], "angle_as_laid_between_film_shortest_in_plane_bond_and_face_shortest_repeat_degrees": 0.0, "k_mesh": [5, 3, 1], "electron_barrier_with_HSE06_edges_eV": 1.96, "ceramic_HSE06_gap_on_its_mesh_eV": 5.54, "barrier_range_over_the_middle_atoms_eV": 0.27, "barrier_definition": "The bulk's HSE06 conduction edge, lined up on the electrostatic potential at the slab's middle atoms, less the slab's r²SCAN+rVV10 Fermi level. The range is the span of those atoms' line-ups. That span is between single sites of a thin, relaxed slab, and isn't the mean's error. In 173 test designs the innermost atoms alone moved the mean by at most about 0.25 eV.", "crystals": ["LaGaO₃ is indexed in Pnma, with a = 5.481 Å, b = 7.755 Å, c = 5.508 Å, as DFT relaxed it. It started from the Crystallography Open Database's entry 1526869, which PET-MAD relaxed first."], "structure_relaxed_by_PET_MAD": {"cell_angstrom": [[-5.508, 0.0, 0.0], [0.0, -10.962, 0.0], [0.0, 0.0, 35.754]], "elements": ["Ga", "Ga", "O", "O", "O", "O", "La", "La", "La", "La", "O", "O", "O", "O", "O", "O", "O", "O", "Ga", "Ga", "Ga", "Ga", "O", "O", "O", "O", "La", "La", "La", "La", "O", "O", "O", "O", "O", "O", "O", "O", "Ga", "Ga", "Ga", "Ga", "O", "O", "O", "O", "La", "La", "La", "La", "O", "O", "O", "O", "O", "O", "O", "O", "Ga", "Ga", "Ga", "Ga", "O", "O", "O", "O", "La", "La", "La", "La", "O", "O", "O", "O", "O", "O", "O", "O", "Ga", "Ga", "Nb", "Nb", "Nb", "Nb", "Nb", "Nb", "Nb", "Nb", "Nb", "Nb", "Nb", "Nb", "Nb", "Nb", "Nb", "Nb", "Nb", "Nb", "Nb", "Nb", "Nb", "Nb", "Nb", "Nb", "Nb", "Nb", "Nb", "Nb", "Nb", "Nb", "Nb", "Nb"], "positions_angstrom": [[-3.056, -2.47, 5.793], [-3.056, -7.952, 5.793], [-4.305, -3.659, 6.017], [-4.305, -9.14, 6.017], [-2.626, -0.841, 5.5], [-2.626, -6.322, 5.5], [-2.765, -5.282, 7.557], [-2.765, -10.763, 7.557], [-0.005, -2.601, 7.788], [-0.005, -8.082, 7.788], [-0.364, -0.149, 7.71], [-0.364, -5.63, 7.71], [-2.316, -2.779, 7.572], [-2.316, -8.26, 7.572], [-3.9, -1.188, 9.303], [-3.9, -6.669, 9.303], [-4.266, -3.915, 9.35], [-4.266, -9.396, 9.35], [-2.745, -2.719, 9.644], [-2.745, -8.2, 9.644], [-5.502, -5.475, 9.578], [-5.502, -10.956, 9.578], [-1.515, -4.224, 9.857], [-1.515, -9.705, 9.857], [-1.212, -1.539, 9.954], [-1.212, -7.02, 9.954], [-2.72, -0.103, 11.526], [-2.72, -5.584, 11.526], [-0.019, -2.857, 11.596], [-0.019, -8.338, 11.596], [-5.131, -5.432, 11.536], [-5.131, -10.913, 11.536], [-3.13, -2.695, 11.57], [-3.13, -8.176, 11.57], [-1.256, -1.493, 13.217], [-1.256, -6.974, 13.217], [-1.498, -4.234, 13.217], [-1.498, -9.715, 13.217], [0.0, -5.481, 13.499], [0.0, 0.0, 13.499], [-2.754, -2.74, 13.499], [-2.754, -8.222, 13.499], [-4.242, -4.002, 13.816], [-4.253, -9.491, 13.803], [-4.027, -1.267, 13.803], [-4.024, -6.744, 13.807], [-2.8, -5.352, 15.457], [-2.781, -10.858, 15.416], [-5.466, -2.637, 15.462], [-5.482, -8.089, 15.425], [-0.368, -0.075, 15.491], [-0.373, -5.518, 15.458], [-2.376, -2.786, 15.489], [-2.399, -8.315, 15.455], [-3.899, -1.18, 17.121], [-3.952, -6.673, 17.16], [-4.331, -3.95, 17.165], [-4.346, -9.371, 17.171], [-2.768, -2.759, 17.446], [-2.757, -8.238, 17.381], [-0.052, -5.494, 17.393], [-5.462, -0.025, 17.403], [-1.609, -4.316, 17.719], [-1.553, -9.803, 17.769], [-1.125, -1.594, 17.836], [-1.213, -7.07, 17.613], [-2.57, -0.31, 19.425], [-2.915, -5.521, 19.384], [-5.516, -3.052, 19.481], [-0.044, -8.294, 19.283], [-5.258, -5.479, 19.311], [-4.936, -10.887, 19.323], [-3.17, -2.776, 19.389], [-3.108, -8.003, 19.361], [-1.165, -3.449, 21.68], [-1.333, -9.614, 20.792], [-3.978, -5.227, 21.735], [-2.54, -11.464, 22.087], [-2.884, -8.356, 21.236], [-5.193, -11.102, 21.171], [-6.282, -12.644, 22.974], [-9.059, -12.73, 23.254], [-8.069, -15.308, 22.98], [-7.19, -17.987, 23.291], [-6.699, -20.72, 22.939], [-5.324, -15.296, 23.061], [-9.97, -17.926, 23.005], [-9.449, -20.836, 23.179], [-5.066, -11.244, 25.46], [-7.798, -11.251, 25.539], [-7.122, -13.967, 25.485], [-6.352, -16.662, 25.498], [-5.647, -19.431, 25.48], [-9.878, -14.005, 25.536], [-9.118, -16.711, 25.476], [-8.407, -19.454, 25.466], [-6.051, -12.604, 27.924], [-8.805, -12.604, 27.924], [-8.116, -15.345, 27.924], [-7.428, -18.085, 27.924], [-6.739, -20.826, 27.924], [-5.362, -15.345, 27.924], [-10.182, -18.085, 27.924], [-9.493, -20.826, 27.924], [-5.018, -11.234, 30.254], [-7.772, -11.234, 30.254], [-7.084, -13.974, 30.254], [-6.395, -16.715, 30.254], [-5.707, -19.455, 30.254], [-9.837, -13.974, 30.254], [-9.149, -16.715, 30.254], [-8.46, -19.455, 30.254]]}, "structure_relaxed_by_DFT": {"cell_angstrom": [[-5.508, 0.0, 0.0], [0.0, -10.962, 0.0], [0.0, 0.0, 35.754]], "elements": ["Ga", "Ga", "O", "O", "O", "O", "La", "La", "La", "La", "O", "O", "O", "O", "O", "O", "O", "O", "Ga", "Ga", "Ga", "Ga", "O", "O", "O", "O", "La", "La", "La", "La", "O", "O", "O", "O", "O", "O", "O", "O", "Ga", "Ga", "Ga", "Ga", "O", "O", "O", "O", "La", "La", "La", "La", "O", "O", "O", "O", "O", "O", "O", "O", "Ga", "Ga", "Ga", "Ga", "O", "O", "O", "O", "La", "La", "La", "La", "O", "O", "O", "O", "O", "O", "O", "O", "Ga", "Ga", "Nb", "Nb", "Nb", "Nb", "Nb", "Nb", "Nb", "Nb", "Nb", "Nb", "Nb", "Nb", "Nb", "Nb", "Nb", "Nb", "Nb", "Nb", "Nb", "Nb", "Nb", "Nb", "Nb", "Nb", "Nb", "Nb", "Nb", "Nb", "Nb", "Nb", "Nb", "Nb"], "positions_angstrom": [[-3.056, -2.47, 5.793], [-3.056, -7.952, 5.793], [-4.305, -3.659, 6.017], [-4.305, -9.14, 6.017], [-2.626, -0.841, 5.5], [-2.626, -6.322, 5.5], [-2.765, -5.282, 7.557], [-2.765, -10.763, 7.557], [-0.005, -2.601, 7.788], [-0.005, -8.082, 7.788], [-0.364, -0.149, 7.71], [-0.364, -5.63, 7.71], [-2.316, -2.779, 7.572], [-2.316, -8.26, 7.572], [-3.9, -1.188, 9.303], [-3.9, -6.669, 9.303], [-4.266, -3.915, 9.35], [-4.266, -9.396, 9.35], [-2.745, -2.719, 9.644], [-2.745, -8.2, 9.644], [-5.502, -5.475, 9.578], [-5.502, -10.956, 9.578], [-1.515, -4.224, 9.857], [-1.515, -9.705, 9.857], [-1.212, -1.539, 9.954], [-1.212, -7.02, 9.954], [-2.72, -0.103, 11.526], [-2.72, -5.584, 11.526], [-0.019, -2.857, 11.596], [-0.019, -8.338, 11.596], [-5.131, -5.432, 11.536], [-5.131, -10.913, 11.536], [-3.13, -2.695, 11.57], [-3.13, -8.176, 11.57], [-1.256, -1.493, 13.217], [-1.256, -6.974, 13.217], [-1.498, -4.234, 13.217], [-1.498, -9.715, 13.217], [0.0, -5.481, 13.499], [0.0, 0.0, 13.499], [-2.754, -2.74, 13.499], [-2.754, -8.222, 13.499], [-4.249, -3.99, 13.79], [-4.258, -9.48, 13.778], [-4.018, -1.254, 13.778], [-4.018, -6.734, 13.781], [-2.792, -5.362, 15.453], [-2.78, -10.856, 15.42], [-5.476, -2.638, 15.453], [-5.488, -8.095, 15.418], [-0.377, -0.067, 15.464], [-0.383, -5.512, 15.436], [-2.37, -2.786, 15.464], [-2.391, -8.308, 15.431], [-3.919, -1.195, 17.075], [-3.976, -6.694, 17.092], [-4.324, -3.954, 17.111], [-4.33, -9.389, 17.12], [-2.77, -2.762, 17.422], [-2.761, -8.231, 17.361], [-0.039, -5.493, 17.372], [-5.474, -0.027, 17.377], [-1.604, -4.319, 17.685], [-1.559, -9.804, 17.719], [-1.144, -1.594, 17.785], [-1.22, -7.066, 17.573], [-2.598, -0.295, 19.388], [-2.875, -5.505, 19.412], [-5.516, -3.049, 19.439], [-0.025, -8.268, 19.226], [-5.24, -5.495, 19.276], [-4.945, -10.908, 19.268], [-3.164, -2.774, 19.353], [-3.128, -7.992, 19.323], [-1.15, -3.465, 21.583], [-1.315, -9.62, 20.713], [-3.947, -5.223, 21.651], [-2.534, -11.453, 22.012], [-2.796, -8.359, 21.178], [-5.291, -11.037, 21.1], [-6.239, -12.688, 22.91], [-9.012, -12.694, 23.218], [-8.06, -15.294, 22.954], [-7.222, -17.948, 23.227], [-6.739, -20.756, 22.995], [-5.323, -15.327, 23.007], [-9.994, -17.913, 22.96], [-9.486, -20.796, 23.107], [-5.046, -11.242, 25.407], [-7.781, -11.248, 25.486], [-7.1, -13.973, 25.42], [-6.366, -16.675, 25.468], [-5.655, -19.42, 25.419], [-9.857, -13.998, 25.489], [-9.133, -16.694, 25.429], [-8.416, -19.448, 25.428], [-6.045, -12.601, 27.827], [-8.799, -12.601, 27.827], [-8.111, -15.342, 27.827], [-7.422, -18.082, 27.827], [-6.734, -20.822, 27.827], [-5.357, -15.342, 27.827], [-10.176, -18.082, 27.827], [-9.488, -20.822, 27.827], [-5.013, -11.231, 30.157], [-7.766, -11.231, 30.157], [-7.078, -13.971, 30.157], [-6.39, -16.712, 30.157], [-5.701, -19.452, 30.157], [-9.832, -13.971, 30.157], [-9.143, -16.712, 30.157], [-8.455, -19.452, 30.157]]}, "notes_on_the_results": {"warnings": ["This interface has reacted: the film has pulled 3 O out of place, breaking each one's shortest bond to the ceramic. So these works are not those of an intact interface.", "The ceramic's top, from which the height is taken, is at its highest O, and 0.47 Å above the bare face's. Of the atoms in its outer 1 Å, 3 of 4 O have risen by 0.30 to 0.61 Å and 1 of 4 O has sunk by 0.15 Å. The rest have kept their heights within 0.1 Å.", "Relaxed from where they part, the two sides would give 3.64 J/m². The work to part is less, since a side lies lower when it's relaxed as it was first made.", "The lowest reconstruction that was found lies 0.04 J/m² below the bare slab to which the work to part is counted, but doesn't fit this cell. So the work may be up to that much too high. The searches were short, so there may be lower ones.", "By PET-MAD's energies of known phases, these two would react, by 0.34 eV an atom. This is their contact before any new phase has grown."]}, "run_times": ["search of a film's placings with PET-MAD (112 atoms): 146 s on 16 vCPUs (Intel Xeon).", "r²SCAN+rVV10 relaxation of a slab, 6 runs (32 to 112 atoms): 62 to 1,812 s each on 16 vCPUs (Intel Xeon).", "r²SCAN+rVV10 single point of a bare slab, 2 runs (80 atoms): 237 to 281 s each on 16 vCPUs (Intel Xeon).", "r²SCAN+rVV10 single point of a bare film in the DFT code, 2 runs (32 atoms): 37 to 73 s each on 16 vCPUs (Intel Xeon).", "r²SCAN+rVV10 single point of a joined cell, 2 runs (112 atoms): 137 to 329 s each on 16 vCPUs (AMD EPYC, Intel Xeon).", "r²SCAN+rVV10 single point of a crystal (20 atoms): 16 s on 16 vCPUs (Intel Xeon).", "HSE06 single point of a crystal (20 atoms): 33 s on 16 vCPUs (AMD EPYC).", "search of a film's placings with PET-MAD (112 atoms): 103 s on 16 vCPUs (Intel Xeon).", "r²SCAN+rVV10 relaxation of a joined cell (112 atoms): 809 s on 16 vCPUs (Intel Xeon).", "r²SCAN+rVV10 relaxation of a bare slab, 3 runs (80 atoms): 350 to 1,700 s each on 16 vCPUs (AMD EPYC, Intel Xeon).", "r²SCAN+rVV10 relaxation of a bare film in the DFT code, 2 runs (32 atoms): 92 to 883 s each on 16 vCPUs (Intel Xeon)."]}